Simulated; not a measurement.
{"formula": "ScZr3Ru4", "space_group": "R-3m", "property": "relaxed structure and formation energy", "method": {"name": "r²SCAN", "program": "dft", "known_error": "On alloys and other crystals with few anions or none in our tests, it missed measured formation enthalpies by 0.05 eV per atom and volumes by 1.5% on average. Its competing phases and elements may have used any of our builds. Put on one zero, their energies agreed within 0.13 meV per atom in nine of ten, but about one magnetic run in fifty ended in another state."}, "notes": ["A learned potential took the relaxation's first steps, and DFT finished it. No distortion of lower symmetry was looked for, except any that an order of spins or orbitals brings, so the crystal may be unstable against one.", "The hull is built from a list of measured and predicted phases of these elements, in the same method. Most of those were relaxed by a learned potential and then loosely by DFT, which in a few left the potential's cell as it was.", "In our tests the cohesive energies of 22 transition metals missed by 0.4 eV per atom on average, and a compound carries its elements' errors in proportion.", "The states at the Fermi level are averaged over about 0.1 eV.", "A label such as Zr1 counts that element's sites, in the structure's order.", "The formation energy is relative to hcp Sc (ferromagnetic in r²SCAN, unlike the real metal; the moments lower that metal by about 40 meV per Sc atom), ω-Zr (lower in r²SCAN than its usual form) and hcp Ru."], "values": {"formation_energy_eV_per_atom": -0.736, "energy_above_hull_meV_per_atom": 0, "cohesive_energy_eV_per_atom": 6.52, "band_gap_eV": 0.0, "states_at_fermi_level_per_eV_per_atom": 0.26, "unenhanced_sommerfeld_coefficient_mJ_per_K2_per_mol_of_atoms": 0.62, "density_g_per_cm3": 8.78, "volume_Å3_per_atom": 17.09, "magnetic_order": "none", "dimensions_of_bonding": 3, "is_polar": false, "nearest_neighbours_Å": {"Zr–Ru": 2.79, "Sc–Ru": 2.82}, "neighbours": {"Sc": "8 Ru (6 at 2.82 and 2 at 2.83 Å) and 6 Zr at 3.22 Å", "Zr1": "8 Ru (2 at 2.79 and 6 at 2.81 Å) and 6 Zr at 3.27 Å", "Zr2": "8 Ru (4 at 2.79 and 4 at 2.83 Å), 3 Sc at 3.22 Å and 3 Zr at 3.27 Å", "Ru1": "7 Zr (3 at 2.81 and 4 at 2.83 Å), 1 Sc at 2.83 Å and 6 Ru (3 at 3.22 and 3 at 3.24 Å)", "Ru2": "5 Zr at 2.79 Å, 3 Sc at 2.82 Å and 6 Ru (3 at 3.24 and 3 at 3.27 Å)"}, "lowest_mixture_of_other_formulas": [{"formula": "ScZr2Ru3", "space_group": "P-3m1", "share_of_atoms": 0.5, "formation_energy_eV_per_atom": -0.73, "structure_is_from": "Alexandria"}, {"formula": "ScZr5Ru6", "space_group": "Cmmm", "share_of_atoms": 0.5, "formation_energy_eV_per_atom": -0.735, "structure_is_from": "Alexandria"}], "energy_above_that_mixture_meV_per_atom": -3}, "structure": {"cell": {"a": 4.591, "c": 22.471}, "sites": [["Sc", "3a", 0, 0, 0], ["Zr", "3b", 0, 0, 0.5], ["Zr", "6c", 0, 0, 0.2518], ["Ru", "6c", 0, 0, 0.1258], ["Ru", "6c", 0, 0, 0.3759]], "relaxed_in": "r²SCAN", "before_relaxation": {"source": "a guess, made by putting other elements into another crystal's structure, and relaxing or resizing it with learned potentials", "space_group": "R-3m", "cell": {"a": 4.601, "c": 22.492}, "sites": [["Sc", "3a", 0, 0, 0], ["Zr", "3b", 0, 0, 0.5], ["Zr", "6c", 0, 0, 0.253], ["Ru", "6c", 0, 0, 0.1258], ["Ru", "6c", 0, 0, 0.3759]]}}, "notes_on_the_results": {"notes": ["Another structure of this formula, one from Alexandria in space group Pmmm, lies 4 meV per atom above the crystal, which counts as a tie, and has nearly the same volume.", "The relaxed crystal is itself among the listed phases, one built by analogy with a form of Zr₃Ru₄In.", "No lower state came from starting with parallel spins."]}, "run_times": {"relaxation_and_ground_state": ["The learned potential PET-MAD, first guess at the structure, which DFT may not use (8 atoms): 13 s on 4 vCPUs (AMD EPYC).", "r²SCAN single point, 5 runs (8 atoms): from 8 s (256 k-points, light settings) to 13 s (256 k-points, spin-polarised, light settings) on 4 vCPUs (AMD EPYC), summing to 54 s.", "r²SCAN relaxation (8 atoms, 256 k-points, 5 steps): 17 s on 4 vCPUs (AMD EPYC).", "r²SCAN single point with band energies (8 atoms, 392 k-points, bands at 154 k-points): 21 s on 4 vCPUs (AMD EPYC).", "Together these used 7.0 vCPU-minutes."]}}